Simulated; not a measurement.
{"formula": "Ca3BiN", "space_group": "Pm-3m", "property": "point defect", "of": {"defect": "Bi vacancy"}, "method": {"name": "r²SCAN supercell at one k-point, searched from several starting structures in PBEsol, corrected for its size, and set against HSE06's band edges", "program": "VASP 6.6.1, with our DFT code for the band edges and the permittivity, and pydefect 0.10.1 for the correction", "known_error": "Seven anion vacancies' levels were 0.6 eV from measured ones on average; formation energies were 0.5 eV off for Schottky and Frenkel pairs, nearly all in halides, and a like calculation of neutral oxygen vacancies was 0.8 eV off."}, "notes": ["Charges from +3 to +1 were calculated, in a supercell of 50 atoms whose images lie 10.9 Å apart. There, at one mean-value k-point, away from Γ, VASP relaxed five defect structures with PBEsol, and then, with r²SCAN, the best at each charge that the defect held. A relaxation stops, often at its first step in the second functional, once it is predicted to gain under 4 meV more in the first or 8 meV in the second, and that gain is counted. One that runs out of steps may have up to 50 meV left. The size correction (after Kumagai and Oba) uses a static permittivity of 24.", "The remaining notes are on the crystal's structure and ground state.", "The ground state's two gaps alone don't show whether spin–orbit coupling has inverted the bands.", "Without spin–orbit coupling, the gap in r²SCAN of a compound of Pb, Bi or Po can be far wider than the real one, as it is in PbTe and Bi₂Te₃.", "With spin–orbit coupling a gap in r²SCAN is usually too narrow, unless the bands are inverted, so it needn't be nearer the real one than the gap without."], "caution": "Some of these results are doubtful; see the notes after them.", "values": {"host_band_gap_eV": 1.05, "stable_charges": [2, 1, 0], "further_charges_may_be_stable": true, "transition_levels": [{"charges": "+2/+1", "above_valence_band_eV": 0.13, "below_conduction_band_eV": 0.92}, {"charges": "+1/0", "above_valence_band_eV": 1.04, "below_conduction_band_eV": 0.01, "kind": "shallow donor"}], "formation_energy_with_fermi_level_at_valence_band_top_eV": {"+2": -0.24, "+1": -0.11, "0": 0.93}, "formation_energy_with_fermi_level_in_mid_gap_eV": 0.42, "growth_for_these_energies": {"favours_the_defect": "most", "chemical_potentials_from_elements_at_0_K_eV": {"Bi": -3.4}, "in_equilibrium_with": ["elemental Ca", "solid Ca₂N from the Materials Project"]}, "opposite_growth": {"chemical_potentials_from_elements_at_0_K_eV": {"Bi": -0.3}, "in_equilibrium_with": ["N₂ gas at 1000 K and 1 bar", "solid Ca₅Bi₄ from our own calculations"], "adds_to_formation_energy_eV": 3.09}, "unpaired_electrons": {"+2": 1, "+1": 0}}, "structure": {"cell": {"a": 4.885}, "sites": [["Ca", "3c", 0, 0.5, 0.5], ["Bi", "1a", 0, 0, 0], ["N", "1b", 0.5, 0.5, 0.5]], "relaxed_in": "r²SCAN", "starting_structure": "a measured one from the Crystallography Open Database"}, "ground_state": {"method": "r²SCAN", "program": "our DFT code", "energy_above_hull_meV_per_atom": 0, "magnetic_order": "none"}, "notes_on_the_results": {"notes": ["Aligned by the mean electrostatic potential, HSE06's valence-band top lies 0.25 eV below r²SCAN's, and its conduction-band bottom 0.10 eV above r²SCAN's, whose gap is 0.70 eV with the supercell's settings. These values leave out spin–orbit coupling, which narrows the ground state's gap by 0.34 eV. Unless it is said below, a deep level stays put while those edges move, so its depth changes by that edge's shift.", "The level (+1/0) is shallow: no supercell had that charge, and a hydrogen-like model with a calculated band mass of 0.32 free-electron masses binds it by under 0.01 eV.", "At a charge of +2, with one unpaired electron, its 12 nearest Ca (at first 3.45 Å away) move about 0.1 Å outwards. At a charge of +1, its 12 nearest Ca (at first 3.45 Å away) move about 0.05 Å outwards.", "No run was made at a charge of 0, so a deeper state there isn't ruled out. No run was made at a negative charge, since the search stops where PBEsol shows no level of the defect's own for more electrons, so such a state isn't ruled out. That near the valence-band top, and at so high a charge, (+2/+1) may not lie in the gap at all, given the error of the correction for the cell's size.", "These numbers aren't settled, and are only for information. With the Fermi level at the valence-band top, the formation energy came out at 0.19 eV at a charge of +3.", "N₂ is taken as no richer than at 1000 K and 1 bar, and all else is at 0 K. With the Fermi level less than 0.12 eV above the valence-band top its energy is below zero, so it would form until it had pushed the Fermi level back.", "The level (+2/+1) lies inside r²SCAN's own valence band, and would leave the gap if it moved with that edge to HSE06's."]}, "run_times": {"this_property": ["Our DFT code, HSE06 single point (5 atoms, 128 k-points): 8 s on 16 vCPUs (AMD EPYC).", "Our DFT code, r²SCAN single point with band energies (5 atoms, 256 k-points, bands at 4 k-points): 8 s on 4 vCPUs (Intel Xeon).", "Our DFT code, r²SCAN DFPT Γ-point phonons, permittivity and Born charges with their ground state (5 atoms, 500 k-points, 2,916-point k-mesh for the density and further k-points of its own for the field's response): 59 s on 4 vCPUs (AMD EPYC 9R45).", "pydefect, finite-size charge corrections, 8 runs: 2 to 4 s each on 4 vCPUs, summing to 21 s.", "Its runs, timed or not, include those on the perfect crystal, and any on an element, but not those behind its hull of competing phases."]}}